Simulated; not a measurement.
{"molecule": "Mo(CO)", "what": "How carbonylmolybdenum ionises, takes up an electron and breaks into ions, in the gas", "formula": "CMoO", "ligands": {"CO": "carbonyl"}, "about": "Each species is calculated as one molecule in vacuum, in its lowest form found. Molecules are chosen to fill series, and some have never been made.", "series": ["The ions of M(CO), in the gas", "The ions of MoL (L neutral), in the gas", "The ions of MoClₙ(CO), in the gas", "The ions of MoBrₙ(CO), in the gas", "The ions of Mo(CO)ₙ, in the gas", "Ions by the loss of CO from M(CO), in the gas", "Ions by the loss of L from MoL (L neutral), in the gas", "Ions by the loss of CO from MoClₙ(CO), in the gas", "Ions by the loss of CO from MoBrₙ(CO), in the gas", "Ions by the loss of CO from Mo(CO)ₙ, in the gas"], "method": {"program": "PySCF 2.15.1, with density fitting. Our own code converges most of its orbitals, by direct minimisation, moves the atoms, and does some of its sums in a faster order.", "structures": "Relaxed in ωB97X-D3(BJ) and def2-TZVP (def2-SVP on C and H past 12 atoms), with core potentials beyond Kr, and with diffuse s and p functions for an anion. Differences of its forces gave the harmonic vibrations. Hirshfeld's charges and spins rest on spherical, spin-restricted Hartree–Fock atoms in their ground configurations, with fractional fillings.", "search": "A neutral's shapes, conformers and spins were searched with the learned potential OrbMol-v2, and then with DFT. Each ion was relaxed in its likely spins, first in def2-SVP, from the neutral's structure, from forms that the potential proposed and, with up to 8 atoms, from stretched and bent ones. It's the lowest form that any start reached, even if its bonds changed. Other isomers weren't searched for, and may lie lower.", "energies": "Differences of single points on those structures, with all electrons and scalar relativity (X2C), in x2c-TZVPPall with diffuse s, p and d functions (on H, x2c-TZVPall with a diffuse s). Each electronic state is the lowest found in ωB97X-D3(BJ), and the other methods start from it. Open shells are unrestricted, and so is a singlet where that was found to lower it. The main method is ωB97M-V, whose VV10 term is added after convergence, and B2GP-PLYP is a double hybrid. Each species has the spin that is lowest in ωB97M-V, unless all three other functionals put another lower. PBE0, and r²SCAN more so, tend to spread a hole or an extra electron too widely, which makes such ions too stable. An anion counts only if it holds its electron, in ωB97M-V and at its own structure, since the energy of one that doesn't depends on the basis.", "CCSD(T)": "On BHandHLYP's determinant of the same state, in x2c-QZVPPall with diffuse s to f functions (on H, x2c-TZVPPall with diffuse s and p). The empty orbitals are cut to the natural ones with fillings over about 10⁻⁴, and MP2 adds the rest. The valence is correlated, with the outer core of groups 1 to 12 and the filled d shell of groups 13 and 14. It isn't extrapolated to a complete basis.", "shared_terms": "Every method's value includes the same spin–orbit shift, from two-component X2C with Boettger's screening, in a split-valence basis, with 30% exact and 70% non-collinear Slater exchange, whose spin part is scaled where a transition metal's spin would otherwise change. In tests that scaling itself lowered a state by up to 0.14 eV (2% of an ionisation energy), and which states had it isn't recorded. The shift can also miss much of a degenerate level's lowering, which matters most in small radicals of heavy metals. Adiabatic values and thresholds are for 0 K, with the same unscaled zero-point energies. Vertical ones have none. An affinity is positive where the anion lies below the neutral.", "neutrals_whose_search_was_refined_in_PBE0-D3(BJ)_in_dft": ["CO"]}, "checks_against_measurements": ["On 24 measured vertical ionisation energies of transition metals' compounds (d⁰ and d¹⁰ halides and oxides, metallocenes and two carbonyls), ωB97M-V is off by a mean of 0.22 eV (2.3%), which passes the limit of 5% that was set beforehand, as do its trends. Its mean signed error is -0.7%, and its largest is 0.64 eV. Its differences between related molecules are 32% off, and 27 of the 30 that are clearly not zero have the right sign. The other methods' mean errors are PBE0-D3(BJ) 3.5% on 24, r²SCAN-D4 4.2% on 24, B2GP-PLYP-D3(BJ) 4.2% on 24, CCSD(T) 1.6% on 16.", "On 23 measured adiabatic ionisation energies of transition metals' compounds (small oxides, carbonyls, Cp compounds and three monofluorides), ωB97M-V is off by a mean of 0.22 eV (2.9%), which passes the limit of 5% that was set beforehand, as do its trends. Its mean signed error is -1.8%, and its largest is 0.68 eV. Its differences between related molecules are 16% off, and 37 of the 38 that are clearly not zero have the right sign. The other methods' mean errors are PBE0-D3(BJ) 2.4% on 23, r²SCAN-D4 2.7% on 23, B2GP-PLYP-D3(BJ) 7.1% on 23, CCSD(T) 1.7% on 14.", "On 36 measured adiabatic electron affinities of transition metals' compounds (mostly oxides and carbonyls, with only two halides), ωB97M-V is off by a mean of 0.20 eV (9.8%), which passes the limit of 12% that was set beforehand, as do its trends. Its mean signed error is -5.6%, and its largest is 0.82 eV. Its differences between related molecules are 32% off, and 71 of the 72 that are clearly not zero have the right sign. The other methods' mean errors are PBE0-D3(BJ) 9.5% on 36, r²SCAN-D4 10.7% on 36, B2GP-PLYP-D3(BJ) 18.5% on 36, CCSD(T) 4.9% on 30.", "On 14 measured vertical detachment energies (two thirds of them of metal halides' closed-shell anions), ωB97M-V is off by a mean of 0.13 eV (2.7%), but that is too few to judge. It gave no value for 1 more. Its mean signed error is -2.0%, and its largest is 0.22 eV. Its differences between related molecules are 17% off, and 5 of the 5 that are clearly not zero have the right sign. The other methods' mean errors are PBE0-D3(BJ) 11.1% on 14, r²SCAN-D4 15.0% on 14, B2GP-PLYP-D3(BJ) 5.4% on 14, CCSD(T) 1.2% on 14.", "On 16 measured thresholds of dissociative ionisation (of halomethanes, three hydrides and three carbonyls), ωB97M-V is off by a mean of 0.25 eV (2.1%), which passes the limit of 3% that was set beforehand, as do its trends. It had no case like this one, so this counts as unchecked.", "Vertical affinities and the other thresholds have no check of their own."], "check_of_the_search": "120 of these molecules, of up to 25 atoms, were drawn at random and calculated again from other starts, with twice the search. Of 63 main-group ones, 59 kept their ionisation energies and adiabatic affinity within 0.05 eV (about 0.5% of an ionisation energy), and in 1 a value changed by over 0.2 eV or only one search found the ion. Of 57 with a transition metal, 54 kept their ionisation energies and adiabatic affinity within 0.05 eV (about 0.5% of an ionisation energy), and in none a value changed by over 0.2 eV or only one search found the ion.", "check_in_a_second_code": "Psi4 1.11 repeated ωB97M-V's single points for 56 small molecules drawn at random, from its own first guess and with no search for the electronic state. Of 99 adiabatic ionisation energies and affinities, 88 agree within 0.02 eV (about 0.2% of an ionisation energy, or 1% of an affinity), and 9 differ by over 0.1 eV. In 8 of those Psi4's total energies are the higher, as they would be if it stopped in a higher state. The median difference is 0.3 meV. ", "doubts": ["Some of these results are doubtful; see the notes after them."], "ionisation": {"vertical_ionisation_energy": {"eV": {"ωB97M-V": 6.59, "PBE0-D3(BJ)": 6.81, "r²SCAN-D4": 6.89, "B2GP-PLYP-D3(BJ)": 6.63, "CCSD(T)": 6.69}, "agreement": "They agree on its sign, and span 0.30 eV (5% of ωB97M-V's).", "of_which_eV": {"spin–orbit": 0.01}}, "adiabatic_ionisation_energy": {"eV": {"ωB97M-V": 6.13, "PBE0-D3(BJ)": 6.46, "r²SCAN-D4": 6.64, "B2GP-PLYP-D3(BJ)": 6.22, "CCSD(T)": 6.28}, "agreement": "They agree on its sign, and span 0.51 eV (8% of ωB97M-V's).", "of_which_eV": {"zero-point": 0.0, "spin–orbit": 0.01}}, "the_ion's_relaxation_from_the_neutral's_structure_in_ωB97M-V_eV": -0.47, "the_orbital_that_is_emptied_in_ωB97M-V": {"percent_on": {"Mo 4d": 63, "C 2p": 19, "O 2p": 17}, "rms_radius_Å": 1.6, "without_that_electron_it_is_a": "sextet"}}, "attachment": {"vertical_electron_affinity": {"eV": {"ωB97M-V": 0.87, "PBE0-D3(BJ)": 0.74, "r²SCAN-D4": 0.74, "B2GP-PLYP-D3(BJ)": 0.76, "CCSD(T)": 1.01}, "agreement": "They agree on its sign, and span 0.27 eV (31% of ωB97M-V's).", "of_which_eV": {"spin–orbit": 0.02}}, "adiabatic_electron_affinity": {"eV": {"ωB97M-V": 0.87, "PBE0-D3(BJ)": 0.74, "r²SCAN-D4": 0.76, "B2GP-PLYP-D3(BJ)": 0.78, "CCSD(T)": 1.03}, "agreement": "They agree on its sign, and span 0.29 eV (33% of ωB97M-V's).", "of_which_eV": {"zero-point": 0.01, "spin–orbit": 0.0}}, "anion's_vertical_detachment_energy": {"eV": {"ωB97M-V": 0.9, "PBE0-D3(BJ)": 0.76, "r²SCAN-D4": 0.76, "B2GP-PLYP-D3(BJ)": 0.79, "CCSD(T)": 1.03}, "agreement": "They agree on its sign, and span 0.27 eV (30% of ωB97M-V's).", "of_which_eV": {"spin–orbit": 0.0}}, "the_ion's_relaxation_from_the_neutral's_structure_in_ωB97M-V_eV": -0.01, "the_extra_electron's_orbital_in_the_relaxed_anion_in_ωB97M-V": {"percent_on": {"Mo 5s": 80, "Mo 4d": 4, "beyond the free atoms' filled and partly filled shells": 13}, "rms_radius_Å": 2.7, "without_that_electron_it_is_a": "quintet"}}, "breaking": {"a_threshold_is": "The least energy that an electron has to bring, for two parts at rest in their lowest forms. An ion can appear later than that, since no barrier or rate of breaking is calculated, and attachment happens only at the molecule's resonances, which aren't calculated either. A negative threshold means that the step gives out energy. To break a bond into neutrals or an ion pair, an electron usually has to excite the molecule first, which can take several eV more than the energy given. Only the breaks that are listed were calculated, and another, such as one within a ligand or the loss of H2 or HX, may need less.", "breaks": [{"parts": [{"species": "Mo", "name": "molybdenum atom", "spins": {"Mo": "septet", "Mo⁺": "sextet", "Mo⁻": "sextet"}, "in_ωB97M-V_eV": {"adiabatic ionisation energy": 6.91, "adiabatic electron affinity": 0.62}}, {"species": "CO", "name": "carbon monoxide", "spins": {"CO": "singlet", "CO⁺": "doublet"}, "in_ωB97M-V_eV": {"adiabatic ionisation energy": 14.21}, "notes": ["No form of CO⁻ was found that holds its electron and lies less than 1 eV above CO, in ωB97X-D3(BJ) and without zero-point energy."]}], "thresholds": [{"bond dissociation energy at 0 K": "Mo(CO) → Mo + CO", "eV": {"ωB97M-V": 0.28, "PBE0-D3(BJ)": 0.57, "r²SCAN-D4": 0.64, "B2GP-PLYP-D3(BJ)": 0.44, "CCSD(T)": 0.3}, "agreement": "They agree on its sign, and span 0.36 eV (129% of ωB97M-V's).", "of_which_eV": {"zero-point": -0.06, "spin–orbit": 0.01}}, {"dissociative ionisation": "e⁻ + Mo(CO) → Mo⁺ + CO + 2 e⁻", "eV": {"ωB97M-V": 7.19, "PBE0-D3(BJ)": 7.76, "r²SCAN-D4": 8.12, "B2GP-PLYP-D3(BJ)": 7.41, "CCSD(T)": 7.39}, "agreement": "They agree on its sign, and span 0.93 eV (13% of ωB97M-V's).", "of_which_eV": {"zero-point": -0.06, "spin–orbit": 0.01}, "dissociation_energy_of_Mo(CO)⁺_into_these_in_ωB97M-V_eV": 1.06}, {"dissociative ionisation": "e⁻ + Mo(CO) → Mo + CO⁺ + 2 e⁻", "eV": {"ωB97M-V": 14.49, "PBE0-D3(BJ)": 14.55, "r²SCAN-D4": 14.48, "B2GP-PLYP-D3(BJ)": 14.46, "CCSD(T)": 14.3}, "agreement": "They agree on its sign, and span 0.25 eV (2% of ωB97M-V's).", "of_which_eV": {"zero-point": -0.05, "spin–orbit": 0.01}, "dissociation_energy_of_Mo(CO)⁺_into_these_in_ωB97M-V_eV": 8.36}, {"dissociative attachment": "e⁻ + Mo(CO) → Mo⁻ + CO", "eV": {"ωB97M-V": -0.34, "PBE0-D3(BJ)": 0.22, "r²SCAN-D4": 0.32, "B2GP-PLYP-D3(BJ)": -0.13, "CCSD(T)": -0.4}, "agreement": "They disagree on its sign, and span 0.72 eV (212% of ωB97M-V's).", "of_which_eV": {"zero-point": -0.06, "spin–orbit": 0.01}, "dissociation_energy_of_Mo(CO)⁻_into_these_in_ωB97M-V_eV": 0.53}, {"ion pair": "e⁻ + Mo(CO) → Mo⁻ + CO⁺ + e⁻", "eV": {"ωB97M-V": 13.87, "PBE0-D3(BJ)": 14.2, "r²SCAN-D4": 14.15, "B2GP-PLYP-D3(BJ)": 13.89, "CCSD(T)": 13.6}, "agreement": "They agree on its sign, and span 0.60 eV (4% of ωB97M-V's).", "of_which_eV": {"zero-point": -0.05, "spin–orbit": 0.01}}]}], "notes": ["In ωB97M-V the lowest dissociative ionisation here is e⁻ + Mo(CO) → Mo⁺ + CO + 2 e⁻, at 7.19 eV. It's the lowest in the other methods too."]}, "structures": [{"species": "Mo(CO)", "spin": "quintet", "⟨S²⟩_in_ωB97M-V": 6.08, "spins_relaxed": ["singlet", "triplet", "quintet", "septet"], "electronic_energies_of_other_low_spins_over_this_one_eV": {"septet": {"ωB97M-V": 0.21, "PBE0-D3(BJ)": 0.27, "r²SCAN-D4": 0.23, "B2GP-PLYP-D3(BJ)": 0.25}}, "starts_relaxed": {"by the learned potential": 44, "by DFT": 20}, "in_ωB97X-D3(BJ)": {"parts": [{"part": "Mo", "count": 1, "Hirshfeld_charge_e": 0.24, "Hirshfeld_spin": 3.95}, {"part": "CO", "count": 1, "distances_Å": {"Mo–C": 1.933}, "Hirshfeld_charge_e": -0.24, "Hirshfeld_spin": 0.05}], "zero_point_energy_eV": 0.197, "harmonic_wavenumbers_cm⁻¹": "340 359 483 1989", "atoms_Å": "Mo 0.000 0.000 0.000; C -1.522 0.774 0.906; O -2.434 1.238 1.453"}}, {"species": "Mo(CO)⁺", "spin": "sextet", "⟨S²⟩_in_ωB97M-V": 8.75, "spins_relaxed": ["doublet", "quartet", "sextet"], "starts_relaxed": {"by the learned potential": 42, "by DFT": 9}, "in_ωB97X-D3(BJ)": {"parts": [{"part": "Mo", "count": 1, "Hirshfeld_charge_e": 0.8, "Hirshfeld_spin": 4.75}, {"part": "CO", "count": 1, "distances_Å": {"Mo–C": 2.191}, "Hirshfeld_charge_e": 0.2, "Hirshfeld_spin": 0.25}], "zero_point_energy_eV": 0.193, "harmonic_wavenumbers_cm⁻¹": "264 266 286 2292", "atoms_Å": "Mo 0.000 0.000 0.000; C -1.721 0.909 1.007; O -2.598 1.374 1.522"}}, {"species": "Mo(CO)⁻", "spin": "quartet", "⟨S²⟩_in_ωB97M-V": 4.2, "spins_relaxed": ["doublet", "quartet", "sextet"], "electronic_energies_of_other_low_spins_over_this_one_eV": {"sextet": {"ωB97M-V": 0.31, "PBE0-D3(BJ)": 0.07, "r²SCAN-D4": 0.05, "B2GP-PLYP-D3(BJ)": 0.26}, "doublet": {"ωB97M-V": 0.34, "PBE0-D3(BJ)": 0.32, "r²SCAN-D4": 0.23, "B2GP-PLYP-D3(BJ)": -0.11}}, "starts_relaxed": {"by the learned potential": 42, "by DFT": 16}, "in_ωB97X-D3(BJ)": {"parts": [{"part": "Mo", "count": 1, "Hirshfeld_charge_e": -0.54, "Hirshfeld_spin": 2.96}, {"part": "CO", "count": 1, "distances_Å": {"Mo–C": 1.916}, "Hirshfeld_charge_e": -0.46, "Hirshfeld_spin": 0.04}], "zero_point_energy_eV": 0.188, "harmonic_wavenumbers_cm⁻¹": "351 352 476 1854", "atoms_Å": "Mo 0.000 0.000 0.000; C -1.505 0.795 0.881; O -2.432 1.287 1.424"}}], "notes_on_the_results": {"doubts": ["The methods disagree on the spin of Mo(CO)⁻: the doublet is lower in B2GP-PLYP-D3(BJ), by up to 0.11 eV. The relaxed Mo(CO)⁻ is taken as the quartet in every method.", "In ωB97M-V, Mo(CO)⁻ is a mixture of spins (⟨S²⟩ is 4.20, against 3.75 for a pure quartet), and no energy is corrected for that.", "In ωB97M-V, Mo(CO)⁻ at the neutral's structure is a mixture of spins (⟨S²⟩ is 4.20, against 3.75 for a pure quartet), and no energy is corrected for that.", "The lowest state of Mo(CO)⁻ at the neutral's structure differs from the neutral's by more than one electron's orbital, so a spectrum's first strong band may be another's."]}, "run_times": ["search over shapes, conformers and spins, with the learned potential OrbMol-v2 (3 atoms): 14 s on 4 vCPUs (Intel Xeon).", "ωB97X-D3(BJ) relaxations of a neutral species, with its vibrations, and its single points in four functionals and with spin–orbit coupling, and its ions at that structure, its Hartree–Fock orbitals and its dipole in small fields, in PySCF, 3 runs (1 to 3 atoms): 21 to 643 s each on 4 vCPUs (AMD EPYC).", "CCSD(T) in a quadruple-zeta basis, in PySCF, 3 runs (3 atoms): 122 to 327 s each on 8 vCPUs (AMD EPYC, Intel Xeon).", "search over the ions' shapes, conformers and spins, with the learned potential OrbMol-v2 (3 atoms): 23 s on 4 vCPUs (AMD EPYC).", "ωB97X-D3(BJ) relaxations of a cation, with its vibrations, and its single points in four functionals and with spin–orbit coupling, in PySCF, 3 runs (1 to 3 atoms): 26 to 177 s each on 4 vCPUs (AMD EPYC).", "ωB97X-D3(BJ) relaxations of an anion, with its vibrations, and its single points in four functionals and with spin–orbit coupling, in PySCF, 2 runs (1 to 3 atoms): 40 to 564 s each on 4 vCPUs (AMD EPYC).", "CCSD(T) in a quadruple-zeta basis, in PySCF, 5 runs (1 to 2 atoms): 7 to 31 s each on 4 vCPUs (AMD EPYC).", "ωB97X-D3(BJ) relaxations of an anion, in PySCF (2 atoms): 14 s on 4 vCPUs (AMD EPYC)."]}